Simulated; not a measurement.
{"formula": "La2Ni2GeSi", "space_group": "P4mm", "property": "orbital make-up of the electronic states", "method": {"name": "r²SCAN, with Löwdin's projections of the states", "program": "our DFT code", "known_error": "In our tests on 61 crystals, our DFT code and VASP agreed within 0.05 eV on a centre and 1 point on a share nine times in ten, but another choice of orbitals often changes a share by 10 to 60% of itself, and typically moves a centre by 0.1 eV, or by 0.3 for an early metal's d and 0.7 for a metal's p."}, "notes": ["Our DFT code projects the states on free atoms' orbitals, made orthogonal by Löwdin's method, and our own script averages over energy, so counts and shares are approximate.", "A shell's centre is the mean energy of the middle 80% of its filled states, over all its element's atoms, and its marks are the means around their 10% and 90% points. Its count includes its share of the bonds, so a formally empty shell has one too.", "Energies are from the Fermi level, and states are counted down to −12 eV, or −17 for La 5d, Ge 4s, Ge 4p and Si 3p. A shell may have gaps between its marks, so its centre is a mean and needn't be a level. Weight in a distant band can pull a mark far out, and the centre too.", "Densities of states are of both spins, and are converged to about 5%, except beside narrow peaks and in dips. Those at the Fermi level are averaged over about 0.1 eV, so beside a steep edge they take in its tail.", "The rest of the states lies in shells that aren't named, such as most elements' outer s, or in no orbital, as between the atoms. Most metals' empty p shells aren't projected on, so their neighbours' counts and shares take in part of that weight.", "The d shell of La is wide enough to take in part of the neighbours' states, so its weight in the filled states and at the Fermi level can be too high.", "The f shell of La is empty in the free atom, so its count is mixed in from other states, and its weight in the filled states and at the Fermi level depends much on the projection."], "structure": {"cell": {"a": 4.212, "c": 6.96}, "sites": [["La", "1a", 0, 0, 0], ["La", "1b", 0.5, 0.5, 0.3879], ["Ni", "2c", 0.5, 0, 0.7004], ["Ge", "1a", 0, 0, 0.5172], ["Si", "1b", 0.5, 0.5, 0.8599]], "relaxed_in": "r²SCAN", "starting_structure": "a calculated one from the Open Quantum Materials Database"}, "values": {"filled_shells": {"La 5d": {"electrons_per_atom": 2.3, "centre_eV": -2.22, "lower_mark_eV": -6.7, "upper_mark_eV": -0.4}, "La 4f": {"electrons_per_atom": 0.2, "centre_eV": -1.96, "lower_mark_eV": -4.7, "upper_mark_eV": -0.4}, "Ni 3d": {"electrons_per_atom": 8.8, "centre_eV": -2.08, "lower_mark_eV": -3.4, "upper_mark_eV": -0.8}, "Ge 4s": {"electrons_per_atom": 1.4, "centre_eV": -8.84, "lower_mark_eV": -9.6, "upper_mark_eV": -6.1}, "Ge 4p": {"electrons_per_atom": 3.0, "centre_eV": -2.77, "lower_mark_eV": -4.5, "upper_mark_eV": -0.6}, "Si 3p": {"electrons_per_atom": 3.0, "centre_eV": -2.89, "lower_mark_eV": -4.7, "upper_mark_eV": -0.7}}, "states_at_the_fermi_level_per_eV_per_atom": 0.71, "mean_states_per_eV_per_atom_in_ranges_from_the_fermi_level": {"−1.5 to 0 eV": 0.77, "−0.3 to 0 eV": 0.65, "0 to 0.3 eV": 0.68, "0 to 1.5 eV": 0.63}, "shares_at_the_fermi_level_percent": {"Ni 3d": 39, "La 5d": 29, "Si 3p": 12, "Ge 4p": 12, "La 4f": 3, "the rest": 5}, "states_at_the_fermi_level_per_eV_per_atom_of_its_element": {"La 5d": 0.61, "La 4f": 0.056, "Ni 3d": 0.84, "Ge 4s": 0.009, "Ge 4p": 0.52, "Si 3p": 0.52}}, "ground_state": {"method": "r²SCAN", "program": "our DFT code", "energy_above_hull_meV_per_atom": 63, "magnetic_order": "none"}, "notes_on_the_results": {"notes": ["Within 1.5 eV of the Fermi level the density of states, per eV and atom and averaged over about 0.1 eV, is highest (1.57) at −0.65 eV. It stays above half of that from −0.97 to −0.43 eV. Within 1.5 eV of the Fermi level it is lowest (0.23) at −1.20 eV."]}, "run_times": {"this_property": ["Our DFT code, r²SCAN single point with density of states (6 atoms, 405 k-points, 2,560-point k-mesh for the density of states): 1.9 min on 4 vCPUs (Intel Xeon)."]}}